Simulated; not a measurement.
{"material": "amorphous Al₅₉Mg₄₁ oxide", "family": "silicate glasses and oxynitrides", "design": {"base": "Al", "second": "Mg", "second_percent": 41, "third": null, "third_percent": 0, "fourth": null, "fourth_percent": 0, "nitrogen": 0}, "nominal_atomic_percent": {"Al": 25.71, "Mg": 17.86, "O": 56.43}, "method": "One cell of this glass, which learned potentials quenched from the melt and DFT then relaxed. One cell's values scatter about the glass's. Springs kept the hot anions from pairing. So fast a quench leaves more disorder than a real glass has, and the composition may really crystallise or unmix. VASP then calculated the cells in r²SCAN+rVV10 at one k-point, without spin. A cell counts as relaxed if no force is over 0.15 eV/Å. A learned potential proposes how the ions follow a strain or a field, and directions in which it slides are pinned. That can leave one cell's modulus a fifth too high. The moduli are Voigt's averages, an upper bound. Neighbours are counted within 1.32 times the cation's usual distance to its three nearest anions, and their means are over the cations. The mean bond length averages each kind of bond's median. The formation energy is from the elements' crystals and molecules, whose runs had their own cutoff and k-meshes, with no correction. The electrons' responses are plain r²SCAN's. The spectrum is of independent electrons on a finer mesh, with the empty bands raised by HSE06's shift. Tauc's line is fitted where α is 30,000 to 200,000 per cm, and no gap is given where it ends well below the cells' lowest transitions. The index is at 633 nm, from ε∞ in a finite field, with that spectrum's dispersion.", "check_against_measurements": {"summary": "Against measurements on dense films and bulk glasses of oxides and oxynitrides, this method's mean error, and its root-mean-square error in a change, were: density 1% low and 5% (45 cases); Young's modulus 18% low and 21% (29 cases); index 1% high and 3% (34 cases); dielectric constant κ 3% low and 37% (76 cases); Tauc gap 13% low and 23% (31 cases, and 1 with no value). Over amorphous materials of all sorts, they were 1% high and 2% for 50 bond lengths, and 1% high and 13% for 53 coordination numbers. No formation energy or thermal conductivity was compared.", "properties": {"density": {"bar": "met", "least_change_taken_as_resolved": "12%"}, "Young's modulus": {"bar": "missed, with an error in a change of 21% (23% among films), against a bar of 11% and 64% for predicting no change", "least_change_taken_as_resolved": "26%"}, "refractive index": {"bar": "missed, with an error in a change of 4.1% among films, against a bar of 3.5% and 19% for predicting no change", "least_change_taken_as_resolved": "7%"}, "dielectric constant κ": {"bar": "missed, with an error in a change of 37% (45% among films), against a bar of 15% and 90% for predicting no change", "least_change_taken_as_resolved": "57%"}, "Tauc gap": {"bar": "missed, with an error in a change of 23%, against a bar of 9% and 39% for predicting no change", "least_change_taken_as_resolved": "26%"}, "mean bond length": {"bar": "missed, with an error in a change of 2.7% among films, against a bar of 2% and 22% for predicting no change", "least_change_taken_as_resolved": "4%"}, "mean coordination number": {"bar": "missed, with an error in a change of 13% (15% among films), against a bar of 10% and 69% for predicting no change", "least_change_taken_as_resolved": "17%"}}}, "atoms_in_the_cell": {"Al": 26, "Mg": 18, "O": 57}, "density_g_per_cm3": 2.956, "youngs_modulus_gpa": 141.287, "mean_coordination": 4.5, "mean_bond_length_angstrom": 1.898, "formation_energy_ev_per_atom": -3.125, "bulk_modulus_gpa": 109.867, "shear_modulus_gpa": 54.947, "failures": [], "structure_from_the_learned_potential": {"cubic_cell_side_angstrom": 10.496, "positions_angstrom": {"Al": [[8.985, 8.827, 3.84], [2.169, 0.495, 1.43], [7.86, 8.755, 0.882], [6.146, 8.628, 4.099], [1.295, 7.396, 4.737], [0.497, 4.279, 4.535], [2.151, 1.312, 8.929], [4.974, 1.601, 8.108], [4.475, 2.056, 0.753], [9.75, 0.301, 6.168], [2.346, 7.85, 0.842], [9.078, 3.298, 6.773], [4.002, 6.437, 3.039], [4.863, 9.364, 1.503], [4.539, 0.658, 3.848], [8.25, 3.511, 3.77], [1.166, 9.546, 7.149], [6.112, 8.015, 7.359], [0.328, 6.918, 9.807], [3.35, 6.588, 8.538], [8.697, 8.464, 8.234], [3.213, 4.854, 0.49], [0.414, 3.7, 9.515], [7.258, 6.275, 2.544], [6.22, 3.531, 6.234], [6.864, 2.908, 10.326]], "Mg": [[9.732, 1.253, 10.001], [3.778, 9.336, 9.063], [9.83, 4.655, 1.429], [3.252, 4.769, 5.693], [10.493, 2.087, 2.144], [6.988, 10.387, 9.357], [7.293, 0.867, 2.269], [6.242, 6.12, 10.119], [3.643, 3.976, 8.36], [5.2, 3.802, 3.177], [1.724, 10.114, 4.014], [7.132, 0.427, 6.007], [8.421, 5.303, 8.59], [0.61, 5.866, 7.141], [2.706, 1.719, 5.742], [2.57, 3.225, 3.254], [0.144, 9.28, 1.713], [3.676, 8.417, 5.75]], "O": [[9.946, 9.59, 7.482], [5.636, 8.113, 5.66], [0.246, 8.56, 3.866], [7.268, 9.39, 7.482], [8.685, 2.043, 2.932], [4.241, 0.497, 2.027], [0.995, 0.345, 5.838], [4.368, 7.873, 7.853], [7.625, 7.664, 3.74], [6.47, 9.855, 0.933], [10.305, 5.334, 10.173], [8.67, 9.984, 5.061], [5.171, 0.042, 8.775], [9.891, 7.091, 8.292], [3.623, 4.898, 3.833], [2.177, 4.052, 9.793], [2.945, 7.369, 4.211], [1.722, 1.33, 2.947], [4.139, 2.282, 4.192], [0.524, 5.923, 5.17], [2.961, 6.302, 1.524], [2.159, 10.112, 8.42], [2.06, 7.313, 9.493], [8.766, 1.591, 6.667], [5.156, 2.666, 9.571], [1.823, 3.41, 5.275], [8.768, 9.495, 2.21], [3.476, 10.267, 4.947], [7.393, 7.102, 0.983], [0.595, 1.993, 8.783], [6.671, 3.538, 4.512], [6.15, 2.358, 1.433], [8.582, 9.189, 9.856], [3.93, 8.575, 0.291], [9.448, 3.684, 5.082], [2.999, 1.216, 0.009], [4.772, 4.284, 6.778], [5.625, 5.704, 2.547], [6.203, 10.45, 4.006], [1.714, 8.141, 6.32], [0.658, 3.978, 2.82], [7.598, 4.14, 7.143], [7.342, 4.541, 10.089], [10.052, 2.983, 0.441], [4.985, 8.232, 2.851], [3.729, 3.495, 1.515], [7.164, 7.028, 8.407], [0.487, 7.679, 0.843], [0.453, 0.464, 0.846], [3.271, 2.019, 7.717], [5.948, 1.802, 6.692], [2.148, 9.295, 2.014], [10.131, 4.251, 7.856], [2.543, 5.554, 7.398], [7.818, 1.555, 9.79], [8.407, 4.979, 2.747], [4.317, 5.581, 9.682]]}}, "structure_relaxed_by_dft": {"cubic_cell_side_angstrom": 10.484, "positions_angstrom": {"Al": [[8.973, 8.815, 3.83], [2.173, 0.498, 1.434], [7.849, 8.743, 0.877], [6.138, 8.612, 4.086], [1.292, 7.385, 4.724], [0.497, 4.267, 4.534], [2.144, 1.315, 8.922], [4.971, 1.601, 8.103], [4.469, 2.054, 0.762], [9.739, 0.301, 6.157], [2.338, 7.838, 0.839], [9.074, 3.296, 6.764], [3.992, 6.436, 3.039], [4.85, 9.351, 1.497], [4.543, 0.666, 3.847], [8.239, 3.507, 3.762], [1.163, 9.53, 7.142], [6.102, 8.0, 7.344], [0.314, 6.922, 9.787], [3.342, 6.581, 8.529], [8.685, 8.459, 8.219], [3.209, 4.85, 0.494], [0.414, 3.701, 9.495], [7.244, 6.263, 2.539], [6.218, 3.524, 6.233], [6.858, 2.905, 10.329]], "Mg": [[9.724, 1.263, 9.997], [3.77, 9.326, 9.043], [9.825, 4.66, 1.42], [3.25, 4.739, 5.699], [0.004, 2.092, 2.139], [6.985, 10.375, 9.339], [7.299, 0.857, 2.254], [6.238, 6.113, 10.098], [3.653, 3.973, 8.364], [5.183, 3.805, 3.19], [1.741, 10.088, 4.005], [7.124, 0.421, 5.997], [8.418, 5.291, 8.595], [0.618, 5.865, 7.13], [2.704, 1.707, 5.736], [2.568, 3.226, 3.256], [0.142, 9.274, 1.708], [3.67, 8.397, 5.75]], "O": [[9.931, 9.583, 7.473], [5.63, 8.098, 5.648], [0.245, 8.547, 3.848], [7.257, 9.375, 7.467], [8.678, 2.04, 2.922], [4.23, 0.495, 2.03], [0.999, 0.335, 5.828], [4.355, 7.863, 7.835], [7.618, 7.649, 3.727], [6.456, 9.837, 0.925], [10.265, 5.336, 10.137], [8.66, 9.968, 5.053], [5.169, 0.037, 8.76], [9.871, 7.085, 8.264], [3.606, 4.9, 3.842], [2.171, 4.058, 9.782], [2.938, 7.384, 4.194], [1.724, 1.328, 2.953], [4.137, 2.289, 4.19], [0.529, 5.911, 5.162], [2.955, 6.295, 1.523], [2.148, 10.104, 8.416], [2.049, 7.304, 9.48], [8.752, 1.59, 6.658], [5.152, 2.664, 9.566], [1.816, 3.393, 5.277], [8.751, 9.494, 2.204], [3.486, 10.256, 4.952], [7.384, 7.089, 0.98], [0.588, 1.995, 8.767], [6.664, 3.542, 4.511], [6.14, 2.352, 1.443], [8.57, 9.174, 9.841], [3.923, 8.561, 0.279], [9.432, 3.684, 5.073], [2.996, 1.221, 0.011], [4.769, 4.272, 6.78], [5.614, 5.692, 2.555], [6.2, 10.432, 3.987], [1.71, 8.127, 6.309], [0.66, 3.975, 2.816], [7.596, 4.136, 7.142], [7.335, 4.538, 10.086], [10.045, 2.989, 0.437], [4.975, 8.216, 2.841], [3.724, 3.494, 1.519], [7.149, 7.017, 8.399], [0.478, 7.665, 0.846], [0.455, 0.471, 0.846], [3.269, 2.018, 7.716], [5.947, 1.796, 6.688], [2.146, 9.282, 2.002], [10.133, 4.246, 7.836], [2.542, 5.542, 7.389], [7.81, 1.544, 9.808], [8.399, 4.97, 2.737], [4.311, 5.574, 9.672]]}}, "run_times": ["melt and quench on the learned potential PET-MAD-S 1.6 (with VASP's single points, to correct its pressure), 6 runs (101 atoms): 5,488 to 11,635 s each on 4 vCPUs (AMD EPYC).", "r²SCAN+rVV10 relaxation in VASP, 6 runs (101 atoms): 235 to 512 s each on 16 vCPUs (AMD EPYC, Intel Xeon).", "r²SCAN response to a field in VASP, 4 runs (101 atoms): 535 to 1,122 s each on 16 vCPUs (AMD EPYC).", "r²SCAN+rVV10 force constants in VASP, 4 runs (101 atoms): 511 to 988 s each on 16 vCPUs (AMD EPYC, Intel Xeon).", "r²SCAN+rVV10 elastic constants in VASP, 6 runs (101 atoms): 589 to 1,184 s each on 16 vCPUs (AMD EPYC, Intel Xeon).", "HSE06 levels in VASP, 4 runs (101 atoms): 113 to 137 s each on 16 vCPUs (AMD EPYC).", "r²SCAN optical spectrum in VASP, 4 runs (101 atoms): 352 to 427 s each on 16 vCPUs (AMD EPYC, Intel Xeon)."]}